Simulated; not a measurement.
{"formula": "CaZn2F6", "space_group": "P-31m", "property": "quasiparticle band gap", "method": {"name": "G₀W₀ from r²SCAN, without phonons or spin–orbit coupling, but for the values that name the coupling", "program": "dft", "known_error": "In our tests on 11 crystals to which it gave over 7 eV, G₀W₀ from r²SCAN missed the measured band gap by 0.45 eV on average and by up to 0.9, and was too wide in all five oxides and too narrow in three of four fluorides."}, "notes": ["For the gap with spin–orbit coupling, each band edge is moved as the coupling moves it in r²SCAN.", "Excitons absorb light below this gap: in our calculations on halides by 0.1 eV in a network with a narrow gap, as in PbI₂, and by 0.5 to 2.3 eV where the gap is wide or the complexes are separate, as in NaCl, LiF and Cs₂TiBr₆.", "The DFT code gives the quasiparticle levels, and our own scripts extrapolate them in plane waves and k-points and interpolate them onto a denser mesh of k-points.", "Coordinates of k are in the reciprocal axes of the conventional cell."], "structure": {"cell": {"a": 5.25, "c": 4.883}, "sites": [["Ca", "1a", 0, 0, 0], ["Zn", "2d", "1/3", "2/3", 0.5], ["F", "6k", 0.3516, 0, 0.2746]], "relaxed_in": "r²SCAN", "starting_structure": "a calculated one from the Alexandria database"}, "values": {"band_gap_eV": 9.3, "gap_type": "indirect", "valence_top_at": "near k = (0.66, −0.33, 0.07)", "conduction_bottom_at": "Γ", "least_direct_gap_eV": 9.64, "least_direct_gap_at": "Γ", "numerical_error_eV": 0.13, "quasiparticle_weight_at_valence_top": 0.81, "quasiparticle_weight_at_conduction_bottom": 0.88, "gap_between_the_same_states_in_r²SCAN_eV": 5.48, "gap_between_the_same_states_with_bare_exchange_eV": 18.4, "band_gap_with_spin_orbit_eV": 9.29, "least_direct_gap_with_spin_orbit_eV": 9.63}, "ground_state": {"method": "r²SCAN", "program": "dft", "energy_above_hull_meV_per_atom": 17, "band_gap_eV": 5.48, "magnetic_order": "none"}, "notes_on_the_results": {"notes": ["On 64 k-points, with the screening and the empty bands cut off at 100 eV, G₀W₀'s gap is an unconverged 9.10 eV. Extrapolating the mesh, from 24 and 64 points, changes that by −0.01 eV. Extrapolating the basis, by runs with harder PAW files and cutoffs of up to 260 eV on a coarser mesh, and by a remainder that is fitted to higher cutoffs in small cells, changes it by +0.21 eV. An edge lies between the mesh's points, where the correction is interpolated. The numerical error is about ±0.13 eV, mostly from the basis.", "Leaving out phonons usually makes so wide a gap wider than the real one, but G₀W₀ itself can fall short here, and the two errors then partly cancel: against measured gaps with the phonons' narrowing removed, G₀W₀ from r²SCAN was 0.3 eV too narrow in MgO and 0.9 in LiF.", "Spin–orbit coupling changes r²SCAN's gap by under 0.02 eV."]}, "run_times": {"this_property": ["G₀W₀@r²SCAN quasiparticle energies with their ground state, 6 runs (9 atoms): from 7 s (2×2×2 k-mesh, 303 bands, 100 eV screening cutoff) to 31 s (2×2×2 k-mesh, 1,156 bands, 260 eV screening cutoff) on 4 vCPUs, summing to 1.7 min.", "r²SCAN single point with band energies, 2 runs (9 atoms, 96 k-points): 5 s (bands at 11 k-points) and 5 s (bands at 2 k-points) on 4 vCPUs (AMD EPYC).", "r²SCAN+SOC single point with band energies (9 atoms, 96 k-points, with a search for the band edges over many further k-points): 5 s on 16 vCPUs (AMD EPYC).", "Together these used 8.7 vCPU-minutes."]}}